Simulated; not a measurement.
{"formula": "C6H16CdN2O11", "space_group": "C2/c", "property": "relaxed structure and formation energy", "method": {"name": "r²SCAN+rVV10", "program": "dft", "known_error": "On molecular and organic crystals with hydrogen in our tests, none with a Hubbard U, it put 14 formation energies 0.1 eV per atom below their measured enthalpies, and made volumes 5% too small, on average. Its competing phases and elements may have used any of our builds. Put on one zero, their energies agreed within 0.13 meV per atom in nine of ten, but about one magnetic run in fifty ended in another state."}, "notes": ["The hull is built from a list of measured and predicted phases of these elements, in the same method. Most of those were relaxed by a learned potential and then loosely by DFT, which in a few left the potential's cell as it was.", "The formation energy leaves out zero-point energy, which matters with so much hydrogen, and in our tests those of compounds rich in N–H bonds lay 0.06 to 0.19 eV per atom below their measured enthalpies.", "An organic compound can lie far above the hull and still keep, since its bonds change only over high barriers.", "The groups are judged by their atoms' distances, and leave out bonds to metals.", "A label such as H1 counts that element's sites, in the structure's order.", "The formation energy is relative to N₂ molecules, H₂ molecules, hcp Cd, graphite and O₂ molecules.", "Our list of phases has no other structure of this formula, so none was compared.", "The gap in r²SCAN+rVV10 is typically 20 to 30% too narrow, by our tests."], "values": {"formation_energy_eV_per_atom": -0.869, "energy_above_hull_meV_per_atom": 83, "cohesive_energy_eV_per_atom": 4.37, "band_gap_eV": 4.07, "gap_is_direct": true, "least_direct_gap_eV": 4.07, "density_g_per_cm3": 2.18, "volume_Å3_per_atom": 8.56, "magnetic_order": "none", "covalent_groups_of_non_metals_per_formula_unit": {"C6H6N2O6": 1, "H2O": 5}, "dimensions_of_bonding": 1, "is_polar": false, "nearest_neighbours_Å": {"H–O": 0.98, "N–H": 1.02, "H–C": 1.09, "C–O": 1.24, "Cd–O": 2.18}, "neighbours": {"N": "1 H at 1.02 Å and 2 C at 1.33 and 1.43 Å (C–N–C 121°)", "H1": "1 N at 1.02 Å, facing 1 O at 2.05 Å (N–H···O 140°)", "H2, H5 and H7": "1 O at 0.99 to 1.00 Å, facing 1 O at 1.60 to 1.68 Å (O–H···O 171 to 175°)", "H3 and H6": "1 C at 1.09 to 1.10 Å", "H4 and H8": "1 O at 0.98 Å, facing 1 O at 1.80 to 1.90 Å (O–H···O 152 to 164°)", "Cd": "7 O (5 at 2.18 to 2.31 and 2 at 2.66 Å) [distorted CdO₇ pentagonal bipyramid]", "C1": "2 O at 1.24 and 1.28 Å (123° apart) and 1 C at 1.53 Å", "C2": "1 O at 1.24 Å, 1 N at 1.33 Å (O–C–N 125°) and 1 C at 1.52 Å", "C3": "2 H at 1.09 and 1.10 Å (108° apart), 1 N at 1.43 Å and 1 C at 1.53 Å (N–C–C 113°)", "O1 and O5": "2 H at 0.99 to 1.00 Å (108° apart) and 1 Cd at 2.18 to 2.31 Å", "O2": "1 C at 1.24 Å", "O3": "1 C at 1.28 Å and 1 Cd at 2.27 Å (C–O–Cd 101°)", "O4": "1 C at 1.24 Å and 1 Cd at 2.66 Å (C–O–Cd 83°)", "O6": "2 H at 0.98 Å (110° apart)"}, "shortest_distances_of_other_pairs_Å": {"Cd–C": 2.81}, "lowest_mixture_of_other_formulas": [{"formula": "(NH4)4(CO3)(HCO3)2·H2O", "space_group": "Fmm2", "share_of_atoms": 0.514, "formation_energy_eV_per_atom": -0.915, "structure_is_from": "the Materials Project"}, {"formula": "H2O", "space_group": "R-3", "share_of_atoms": 0.25, "formation_energy_eV_per_atom": -1.067, "structure_is_from": "the Materials Project"}, {"formula": "CdCO3", "space_group": "R-3c", "share_of_atoms": 0.139, "formation_energy_eV_per_atom": -1.547, "structure_is_from": "the Materials Project"}, {"formula": "C", "share_of_atoms": 0.097}], "energy_above_that_mixture_meV_per_atom": 83}, "measured": ["Measured at an unlisted temperature: a = 7.090 Å, b = 8.031 Å, c = 23.396 Å and β = 92.06° (Zhou, Acta Crystallographica E, 2010; COD 2224751). The relaxed volume is 7.4% smaller. In the measured cell, the relaxed fractional coordinates put every atom but H within 0.15 Å of its measured place, and every H within 0.27 Å. A measured place of H is often rough, above all where it was found with X-rays, which hardly see H and put it too near the atom that it is bonded to.", "Measured: volume 9.24 Å³/atom (293 K, diffraction)."], "structure": {"cell": {"a": 6.875, "b": 7.855, "c": 22.905, "beta": 94.4}, "sites": [["N", "8f", 0.1652, 0.1065, 0.4438], ["H", "8f", 0.0207, 0.1157, 0.4501], ["H", "8f", 0.0803, 0.0487, 0.2268], ["H", "8f", 0.0988, 0.0729, 0.8795], ["H", "8f", 0.1415, 0.4262, 0.9327], ["H", "8f", 0.1522, 0.3026, 0.1875], ["H", "8f", 0.169, 0.403, 0.0829], ["H", "8f", 0.2287, 0.1418, 0.1516], ["H", "8f", 0.2329, 0.428, 0.3942], ["Cd", "4e", 0, 0.6966, 0.25], ["C", "8f", 0.183, 0.4076, 0.6505], ["C", "8f", 0.2045, 0.3072, 0.5221], ["C", "8f", 0.2258, -0.0032, 0.3986], ["O", "4e", 0, 0.9746, 0.25], ["O", "8f", 0.0256, 0.314, 0.5247], ["O", "8f", 0.0929, 0.5008, 0.6852], ["O", "8f", 0.1974, 0.2504, 0.656], ["O", "8f", 0.2109, 0.1862, 0.1914], ["O", "8f", 0.2446, 0.0399, 0.0878]], "relaxed_in": "r²SCAN+rVV10", "before_relaxation": {"source": "a measured one from the Crystallography Open Database", "space_group": "C2/c", "cell": {"a": 7.09, "b": 8.031, "c": 23.396, "beta": 92.06}, "sites": [["N", "8f", 0.1716, 0.1179, 0.4433], ["H", "8f", 0.053, 0.132, 0.4481], ["H", "8f", 0.0695, 0.0341, 0.2305], ["H", "8f", 0.1244, 0.0525, 0.8834], ["H", "8f", 0.1619, 0.4129, 0.9274], ["H", "8f", 0.1704, 0.298, 0.1897], ["H", "8f", 0.1764, 0.4319, 0.0859], ["H", "8f", 0.2397, 0.1507, 0.1608], ["H", "8f", 0.2417, 0.4459, 0.3964], ["Cd", "4e", 0, 0.7022, 0.25], ["C", "8f", 0.1801, 0.3969, 0.651], ["C", "8f", 0.2039, 0.3045, 0.5224], ["C", "8f", 0.2322, 0.0106, 0.3982], ["O", "4e", 0, 0.975, 0.25], ["O", "8f", 0.0325, 0.3144, 0.5248], ["O", "8f", 0.0996, 0.4896, 0.687], ["O", "8f", 0.1869, 0.2444, 0.6556], ["O", "8f", 0.2191, 0.1979, 0.1955], ["O", "8f", 0.2377, 0.0534, 0.0902]]}}, "notes_on_the_results": {"notes": ["DFT reaches this structure both by itself and after a learned potential has taken the relaxation's first steps. No distortion of lower symmetry was looked for, except any that an order of spins or orbitals brings, so the crystal may be unstable against one.", "Its volume ends 7% smaller than in the measured structure from which it began. The calculation leaves out thermal and zero-point expansion.", "The strongest bonds, judged by their lengths, form chains and separate H₂O groups, and the shortest contact between those is H–O at 1.60 Å. That joins two of one kind of part, and not parts of different kinds. Between atoms other than H it is O–O at 2.59 Å.", "No moments survive from a start with parallel spins.", "The band gap is direct, at the zone-boundary point k = (0.5, 0.5, −0.5). The valence bands are as high at a point near k = (0.43, 0, −0.5), to within 0.01 eV. Here k is in the reciprocal axes of the conventional cell."]}, "run_times": {"relaxation_and_ground_state": ["The learned potential PET-MAD, first guess at the structure, which DFT may not use (72 atoms): 44 s on 4 vCPUs (AMD EPYC).", "r²SCAN+rVV10 single point, 2 runs (72 atoms, 21 k-points, spin-polarised): 16 to 17 s each on 16 vCPUs (AMD EPYC).", "r²SCAN+rVV10 relaxation, 3 runs (72 atoms): from 25 s (72 k-points, 2 steps) to 39 s (21 k-points, 12 steps) on 16 vCPUs (AMD EPYC), summing to 93 s.", "r²SCAN+rVV10 single point with band energies, 3 runs (72 atoms, 21 k-points): from 13 s (bands at 15 k-points) to 22 s (bands at 41 k-points) on 16 vCPUs (AMD EPYC), summing to 56 s.", "Together these used 51 vCPU-minutes."]}}